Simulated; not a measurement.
{"formula": "Cs2Mg3F8", "space_group": "C2/m", "property": "electric field gradients and quadrupole couplings", "method": {"name": "r²SCAN", "program": "dft", "known_error": "In our tests on 74 crystals, 83 quadrupole couplings of various elements lay typically 10% from the measured ones, and within 25% four times in five, though small ones can be far off."}, "notes": ["The gradients are for atoms at rest. Vzz is the tensor's principal value of largest size. A coupling is the size of eQVzz/h, for the isotope's tabulated quadrupole moment Q (Stone, IAEA, INDC(NDS)-0833, 2021). A site's number counts its element's sites in the structure's order.", "The remaining notes are on the crystal's structure and ground state.", "The gap of a halide in r²SCAN is typically 25 to 35% too narrow, by our tests."], "caution": "Some of these results are doubtful; see the notes after them.", "structure": {"cell": {"a": 13.899, "b": 6.264, "c": 5.337, "beta": 108.28}, "sites": [["Cs", "4i", 0.2745, 0, 0.8171], ["Mg", "2a", 0, 0, 0], ["Mg", "4h", 0, 0.2581, 0.5], ["F", "4i", 0.0781, 0, 0.3952], ["F", "4i", 0.4104, 0, 0.5202], ["F", "8j", 0.0771, 0.2158, 0.8748]], "relaxed_in": "r²SCAN", "starting_structure": "a calculated one from the Alexandria database"}, "values": {"sites": {"Cs": {"Vzz_1e21_V_per_m2": -18.6, "asymmetry": 0.29, "isotope": "133Cs", "quadrupole_coupling_size_MHz": 1.54, "highest_NQR_line_MHz": 0.327}, "Mg1": {"Vzz_1e21_V_per_m2": 1.77, "asymmetry": 0.51, "Vzz_axis": "at 79° to its shortest bond (to F)", "isotope": "25Mg", "quadrupole_coupling_size_MHz": 8.53, "highest_NQR_line_MHz": 2.45}, "Mg2": {"Vzz_1e21_V_per_m2": 1.32, "asymmetry": 0.78, "Vzz_axis": "at 86° to its shortest bond (to F)", "isotope": "25Mg", "quadrupole_coupling_size_MHz": 6.36, "highest_NQR_line_MHz": 1.75}, "F1": {"Vzz_1e21_V_per_m2": -2.56, "asymmetry": 0.33}, "F2": {"Vzz_1e21_V_per_m2": 3.38, "asymmetry": 0.92}, "F3": {"Vzz_1e21_V_per_m2": -3.25, "asymmetry": 0.9}}}, "ground_state": {"method": "r²SCAN", "program": "dft", "energy_above_hull_meV_per_atom": 46, "magnetic_order": "none"}, "notes_on_the_results": {"notes": ["Where the asymmetry is near 1, Vzz's sign and axis say little."]}, "run_times": {"this_property": ["r²SCAN single point with electric field gradients (13 atoms, 160 k-points): 11 s on 4 vCPUs (AMD EPYC)."]}}